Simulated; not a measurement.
{"formula": "SrFeZnGa2", "space_group": "P4/mmm", "property": "optical response and colour of a metal", "method": {"name": "r²SCAN", "program": "dft", "known_error": "In our tests on 21 metals, its reflectance near 633 nm missed the measured one by 4 percentage points in the median, but by 19 to 28 in copper, TiN and AuAl₂, and in an earlier test by 38 in VN."}, "notes": ["The spectrum is that of independent particles, without local fields or spin–orbit coupling. The free electrons' damping isn't calculated, but taken as 0.1 eV. The transitions between bands are smeared by 0.1 eV, and their lifetimes, which would smooth peaks and dips, are left out.", "A reflectance is a flat surface's at normal incidence, and the colour is that of its mirror reflection in daylight. They and ε are means over polarisations. The film is free-standing and has that mean ε, and the sunlight is AM1.5G. The sphere is far smaller than the wavelength, and a value for a range is a mean over photon energy. The dip is the lowest clear local minimum from 390 to 750 nm, and its place is only rough.", "These are the figures of the magnetic order that is given, and can change much with that order. The plasma energy and colour can be far off if the moments are false.", "The remaining notes are on the crystal's structure and ground state.", "r²SCAN puts the magnetic metals Cr, Fe and Co too low in energy beside many of their compounds, so one that has been made can seem unstable, most of all where that element is among its competing phases.", "r²SCAN can give a metal moments that are too large, or that the real one lacks, and can choose the wrong order."], "caution": "Some of these results are doubtful; see the notes after them.", "structure": {"cell": {"a": 4.631, "c": 4.762}, "sites": [["Sr", "1a", 0, 0, 0], ["Fe", "1d", 0.5, 0.5, 0.5], ["Zn", "1c", 0.5, 0.5, 0], ["Ga", "2e", 0, 0.5, 0.5]], "relaxed_in": "r²SCAN", "starting_structure": "a calculated one from the Alexandria database"}, "values": {"unscreened_plasma_energy_of_free_electrons_eV": null, "polarisation_of_plasmon_and_onset": "none, as they are those of the mean ε", "lowest_plasmon_eV": null, "interband_onset_eV": null, "reflectance_percent": {"450 nm": 51, "550 nm": 52, "633 nm": 55, "650 nm": 54}, "permittivity_at_633_nm": {"ε1": 8.3, "ε2": 27}, "dip_in_reflectance": {"wavelength_nm": 490, "reflectance_percent": 50}, "interband_ε2": {"0.5 eV": 19, "0.75 eV": 21, "1 eV": 17, "1.25 eV": 15, "1.5 eV": 21, "2 eV": 27, "3 eV": 18, "5 eV": 5.9}, "colour_CIELAB": {"L*": 78, "a*": 2, "b*": 2, "C*": 3}, "sunlight_absorbed_by_an_opaque_piece_percent": 49, "daylight_through_a_10_nm_film_percent": 20, "width_of_hyperbolic_range_eV": 0.0, "absorption_of_a_small_sphere_in_water_um2_per_um3": {"400 to 700 nm": 12, "700 to 1350 nm": 3.3}, "mean_interband_ε2_from_800_to_2500_nm": 19}, "ground_state": {"method": "r²SCAN", "program": "dft", "energy_above_hull_meV_per_atom": 146, "magnetic_order": "antiferromagnetic"}, "notes_on_the_results": {"notes": ["In this method it is a semimetal, whose few free carriers depend on how the Fermi level is smeared. Their plasma energy comes out about 1.4 eV (1.4 across c and 1.3 along c), which is too rough to count as a value, and the plasmon gets none either.", "Up to 8 eV, the mean ε₂ of the transitions between bands has a local peak of 27 at 1.9 eV. It is already over 1 at 0.3 eV, the lowest energy that is looked at, so no onset is given.", "At 633 nm, depending on the polarisation, it reflects 56% across c and 54% along c, a contrast of 2 points.", "The absorption of a small sphere of it in water has no strong, clear peak between 0.5 and 5 eV, but rises to 90 μm² per μm³ by 5 eV. The sphere's plasmon needs ε₁ near −3.5 and a small ε₂.", "From 2.76 eV to 3.07 eV, ε₁ is negative for one polarisation and positive for another. But to count as hyperbolic it has to be larger in size than ε₂ in both, and no such range is 0.05 eV wide. Within that stretch it comes nearest at 2.97 eV, where ε is −3.4 + 18i across c and 3.1 + 17i along c."]}, "run_times": {"this_property": ["r²SCAN single point with independent-particle optics (10 atoms, 432 k-points, 143 bands, k·p interpolation between the k-points, spin-polarised): 59 s on 16 vCPUs (AMD EPYC)."]}}